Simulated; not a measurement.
{"material": "amorphous Hf₃₈Zr₂₉La₂₁Mg₁₂ oxynitride with 40% N", "nominal_atomic_percent": {"Hf": 15.33, "La": 8.47, "Mg": 4.84, "N": 23.87, "O": 35.8, "Zr": 11.7}, "how_its_cells_were_made": "The learned potential PET-MAD-S 1.6 cooled 6 melts of about 101 atoms (starting temperature 4400 to 4500 K) at 97 to 99 K/ps, with its pressure corrected to DFT's, to 45% of their starting temperature, and then to 300 K in a few ps. VASP, in r²SCAN+rVV10 without spin, then relaxed each glass's atoms and volume at 0 K. Springs kept the hot anions from pairing. So fast a quench leaves more disorder than a real glass has, and the composition may really crystallise or unmix.", "cells": 6, "density": {"method": "The volume that VASP's r²SCAN+rVV10 gave after the learned potential's quench.", "known_error": "It was 4% from the measured density (root mean square) in 45 oxide glasses and dense films.", "g_per_cm3": 7.08}, "thermal_conductivity": {"method": "Calculated by the harmonic theory of Allen and Feldman, in r²SCAN+rVV10 without spin, by our plane-wave PAW DFT code. That relaxed each cell's atoms again at its volume, to 0.003 eV/Å, and found its force constants by perturbation theory, at 500 eV and Γ. They were interpolated to 4×4×4 wavevectors, with the long-ranged forces of the Born charges. A mode's diffusivity sums its couplings to the others by the heat flux, and we gave that sum's delta function a Gaussian's standard deviation of 1 to 1.1 meV, which is four spacings of the lower half of the modes. The modes have Bose–Einstein statistics, and the structure is frozen at every temperature. Anharmonicity, the long free paths of sound waves, any electrons' heat and a film's interfaces are left out.", "known_error": "It usually reads low, and it failed its check on films. For about 55 bulk oxide glasses at room temperature, it gave a median 0.8 of the measured value, and 0.65 to 1.1 for eight in ten. About a quarter of those were measured as diffusivities, which we multiplied by our own heat capacities. For 19 oxide and nitride films the median was 0.8 too, but that range was 0.5 to 1.6, and it predicted the changes between one laboratory's films no better than assuming none. In–Zn and In–Ga–Zn oxides read 0.45 to 0.75, and no oxide of Hf or Zr could be checked. Other temperatures are nearly unchecked, and the cold values can be much lower still, as Si₃N₄'s was at 100 K.", "numerical_tests": "In tests on three to fourteen oxide cells each, other k-points, a higher cutoff or HSE06 moved the value at 300 K by under 2%. Twice the atoms moved Al₂O₃'s by 2%, and SiO₂'s by −1 ± 8%. VASP's force constants, with our own sum, agreed within 3% in two cells.", "cautions": ["Some of these results are doubtful; see the notes after them."], "at_300_k_w_per_m_k": 0.749, "its_standard_error_over_the_cells": 0.01, "by_cell_at_300_k_w_per_m_k": {"1": 0.801, "2": 0.757, "3": 0.737, "4": 0.761, "5": 0.723, "6": 0.716}, "thermal_diffusivity_at_300_k_mm2_per_s": 0.328, "by_temperature_w_per_m_k": {"100 K": 0.385, "150 K": 0.524, "200 K": 0.626, "250 K": 0.698, "300 K": 0.749, "400 K": 0.812, "500 K": 0.846, "600 K": 0.867}, "notes_on_the_results": {"cautions": ["In cell 1, some interpolated modes away from Γ are imaginary, and are left out."]}}, "minimum_thermal_conductivity": {"method": "Cahill and Pohl's formula, for comparison, with the speeds of sound from Voigt's averages of VASP's r²SCAN+rVV10 elastic constants. For those a learned potential proposed how the ions follow a strain.", "known_error": "For about 75 oxides and nitrides, the value at 300 K was a median 1.0 times the measured one, and 0.7 to 1.6 for eight in ten. Such cells' Young's moduli average about a fifth under the measured ones, so the speeds are probably a tenth low.", "longitudinal_and_transverse_speeds_km_per_s": [4.86, 2.58], "at_300_k_w_per_m_k": 0.87, "at_high_temperature_w_per_m_k": 0.96}, "thermodynamics": {"method": "Our harmonic sums over the same r²SCAN+rVV10 modes of our DFT code, at constant volume.", "known_error": "They weren't checked against measurements. They leave out anharmonicity, expansion, the glass transition and the configurational entropy.", "heat_capacity_j_per_g_k": {"100 K": 0.14, "150 K": 0.207, "200 K": 0.258, "250 K": 0.296, "300 K": 0.323, "400 K": 0.357, "500 K": 0.375, "600 K": 0.387}, "vibrational_entropy_at_300_k_j_per_k_and_mole_of_atoms": 21.2, "zero_point_energy_mev_per_atom": 64.2}, "vibrations": {"method": "Our sums over the same harmonic r²SCAN+rVV10 modes and Allen–Feldman diffusivities of our DFT code, with the cells pooled. A participation ratio is 1 where all atoms share a mode's energy equally.", "known_error": "They weren't checked against measurements. In four cells of various glasses, VASP's wavenumbers agreed within about 5 cm⁻¹ (root mean square). So small a cell describes the lowest band poorly, and overstates a localised mode's participation ratio.", "columns": ["per cent of the modes", "their mean diffusivity in mm²/s", "per cent of the conductivity at 300 K", "their mean participation ratio at Γ", "per cent of the infrared intensity at Γ, by the Born charges of every cell"], "by_wavenumber_per_cm": {"0 to 50": [2.1, 0.797, 6.6, 0.17, 0.3], "50 to 100": [8.8, 0.47, 16.1, 0.23, 1.1], "100 to 150": [10.7, 0.385, 15.7, 0.26, 1.9], "150 to 200": [9.3, 0.322, 11.1, 0.32, 3.5], "200 to 250": [8.3, 0.262, 7.8, 0.35, 5.7], "250 to 300": [7.7, 0.249, 6.5, 0.33, 10.1], "300 to 350": [7.0, 0.291, 6.6, 0.34, 11.6], "350 to 400": [7.1, 0.304, 6.5, 0.32, 14.7], "400 to 450": [7.2, 0.292, 5.9, 0.31, 14.7], "450 to 500": [7.0, 0.288, 5.2, 0.3, 11.1], "500 to 550": [6.5, 0.276, 4.3, 0.28, 9.6], "550 to 600": [5.3, 0.26, 3.0, 0.26, 6.7], "600 to 650": [3.7, 0.261, 1.9, 0.25, 3.6], "650 to 700": [3.4, 0.256, 1.5, 0.21, 1.9], "700 to 750": [2.9, 0.182, 0.8, 0.17, 1.7], "750 to 800": [2.2, 0.122, 0.4, 0.1, 1.4], "800 to 850": [0.8, 0.046, 0.0, 0.05, 0.5], "850 to 900": [0.1, 0.013, 0.0, 0.05, 0.0]}}, "dielectric_response": {"method": "Perturbation theory in r²SCAN+rVV10 by our DFT code, on a shifted 2×2×2 mesh, with the ions' part from the harmonic modes at Γ. One soft mode can dominate that part in a cell, so these are medians over every cell.", "known_error": "These weren't themselves checked against measurements. In 356 oxide cells both constants were a median 2% above those of a method in VASP, whose static constant erred by about 25% against measured oxides. That one was 1.6 to 1.8 times too high for five of nine films with much La or Zr, and only 0.4 to 0.6 of the four highest measured constants, those of Nb₂O₅, SrTa₂O₆, LaLuO₃ and a bismuth borate.", "electronic_dielectric_constant": 5.42, "static_dielectric_constant": 24.9, "mean_born_charges_e": {"Hf": 4.53, "La": 4.23, "Mg": 2.16, "N": -3.23, "O": -2.63, "Zr": 4.72}}, "run_times": ["r²SCAN+rVV10 relaxation, perturbation theory with a field and Allen–Feldman sums in our DFT code, 6 runs (99 to 104 atoms): 686 to 865 s each on 16 vCPUs (AMD EPYC)."]}